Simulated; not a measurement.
{"formula": "PrCuSn2", "space_group": "Cmcm", "property": "Bader charges", "method": {"name": "r²SCAN, with Bader's analysis of the density", "program": "our DFT code", "known_error": "In our tests on ten compounds of lanthanides with 4f in the core, our DFT code's charge on the lanthanide was 0.03 to 0.08 e higher than VASP's, and no other element's differed by more."}, "notes": ["Sites are numbered by element in the order of the structure's list, and are given only where an element's atoms differ by 0.05 e or more.", "A Bader charge is not an oxidation state: in a salt it's usually smaller, and in an alloy it also counts how the atoms share the space.", "Our own script averages the atoms' charges, and gives any maximum of the density on a bond between two like atoms of a non-metal or metalloid to those atoms.", "Electrons between the atoms, as in an electride, count as an atom's unless the density has a maximum there.", "The values leave out spin–orbit coupling.", "The remaining notes are on the crystal's structure and ground state.", "Pr is calculated as trivalent, with its 4f electrons held in the core, so their moment and levels are left out. Its PAW file is pslibrary's, regenerated with an added f projector that was set by agreement with VASP.", "The ground state's values with spin–orbit coupling are our DFT code's without it, plus the changes that VASP finds in r²SCAN, since our DFT code can't add it with our PAW files that hold 4f electrons in the core."], "values": {"mean_charges_e": {"Pr": 1.46, "Cu": -0.44, "Sn": -0.51}, "charges_of_unlike_sites_e": {"Sn1": -0.77, "Sn2": -0.25}, "mean_basin_volumes_Å3": {"Pr": 23.4, "Cu": 16.7, "Sn": 27.7}}, "structure": {"cell": {"a": 4.465, "b": 18.792, "c": 4.555}, "sites": [["Pr", "4c", 0, 0.1052, 0.25], ["Cu", "4c", 0, 0.3238, 0.25], ["Sn", "4c", 0, 0.4565, 0.25], ["Sn", "4c", 0, 0.7493, 0.25]], "relaxed_in": "r²SCAN", "starting_structure": "a calculated one from the Materials Project"}, "ground_state": {"method": "r²SCAN", "program": "our DFT code", "energy_above_hull_meV_per_atom": 24, "magnetic_order_without_4f_moments": "none"}, "run_times": {"this_property": ["Our DFT code, r²SCAN single point with Bader charges (8 atoms, 560 k-points): 52 s on 4 vCPUs (AMD EPYC)."]}}